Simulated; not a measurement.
{"material": "AlN with Ca on 6.25% of the cation sites and compensating vacancies on 2.08% of the N sites, stress-free", "series": ["AlN with 3 X on cation sites and 1 anion vacancy, in a cell of 48 formula units, stress-free: the element X changes", "Wurtzites with 3 Ca on cation sites and 1 anion vacancy, in a cell of 48 formula units, stress-free: the host changes", "AlN with 3n Ca on cation sites and n anion vacancies, in a cell of 48 formula units, stress-free: the number n changes"], "method": "Plane-wave PAW DFT in our DFT code, with static nuclei, in a neutral periodic cell of 48 formula units, Al45Ca3N47. Structures were searched with the learned potential PET-MAD, which also proposed the steps, and relaxed on r²SCAN+rVV10's forces at the k-point (¼, ¼, ¼). Values in r²SCAN, PBEsol and LDA are each relaxed again in that functional, on its own lattice, and HSE06's are single points on the r²SCAN+rVV10 structures. Energies, gaps and charges are taken on four k-points that include Γ, after a search for lower electronic states, which also tries spin in the main method, and in the others if the gap is narrow. A gap is between the last filled and the first empty level there, a defect's included. The smooth cutoff is centred at 570 eV, or 510 eV in HSE06. The cell's size and c/a are free, and it keeps its hexagonal or cubic shape. The cations are in one fixed quasi-random arrangement. Coordinations are Hoppe's effective ones, with their weighted bond lengths. PET-MAD tried each compensating vacancy or guest anion on each site in turn, separately in each stress-free phase. The layered structure is the wurtzite's own cell, relaxed with each column's mean buckling held at zero, so it needn't be a minimum. Rock salt and zinc blende have a quasi-random arrangement of their own. Two cells' levels are lined up by the mean electrostatic potential at their N atoms. There is no vibrational, surface or interface energy.", "known_errors": ["The checks against measurements give mean differences, for r²SCAN+rVV10 unless another method is named. Our marks were set beforehand. A value's is in brackets, and changes between compositions or stresses have to be within 50% of their size, with 80% going the right way.", "The lattice constant a, against AlScN and GaScN films: 0.8% off on 13 values (mark 1%); the changes are 31% off; 9 of 9 go the right way. This met our marks.", "The ratio c/a, against AlScN, AlBN, GaScN and ZnMgO films: 0.9% off on 20 values (mark 1.5%); the changes are 33% off; 12 of 12 go the right way. This met our marks.", "The HSE06 gap, against AlScN, AlBN, AlYN and ZnMgO films: 12% off on 13 values (mark 10%); the changes are 39% off; 7 of 8 go the right way. This missed our marks.", "The dopant's share past which rock salt is lower than wurtzite, against where it first appears in films: 33% off on 4 values (mark 25%). This missed our marks. It's 49% against 35 to 40% in AlScN, 37% against 58% in ZnMgO, and 19% against 30% in AlCrN.", "Other dopants weren't checked, nor the effects of vacancies or strain.", "VASP's r²SCAN+rVV10 differs by 1% on 7 energies (of 339 meV per formula unit on average).", "In undoped crystals, on 33 energies (of 350 meV per formula unit on average), the differences from the RPA are 3% for r²SCAN+rVV10, 5% for r²SCAN, 9% for PBEsol, 6% for LDA and 4% for HSE06.", "A doped cell's stress-free phases are searched twice, the second time harder. So a lower form may remain.", "Another quasi-random arrangement of the dopants changed 36 energies between phases by 5% on average, and 27 meV per formula unit at most."], "energy_over_the_wurtzite_phase_meV_per_formula_unit": {"layered hexagonal (held flat)": {"r²SCAN+rVV10": 181.0, "r²SCAN": 190.6, "PBEsol": 147.3, "LDA": 142.8, "HSE06": 179.7, "methods_agree_on_the_sign": "yes"}, "rock salt": {"r²SCAN+rVV10": 286.2, "r²SCAN": 326.3, "PBEsol": 194.6, "LDA": 180.1, "HSE06": 282.1, "methods_agree_on_the_sign": "yes"}, "zinc blende": {"r²SCAN+rVV10": 58.9, "r²SCAN": 58.8, "PBEsol": 54.3, "LDA": 55.5, "HSE06": 63.5, "methods_agree_on_the_sign": "yes"}}, "lowest_of_these": {"r²SCAN+rVV10": "wurtzite", "r²SCAN": "wurtzite", "PBEsol": "wurtzite", "LDA": "wurtzite", "HSE06": "wurtzite"}, "changes": {"from": "AlN, stress-free", "the layered hexagonal (held flat) phase's energy over the wurtzite phase's, in meV per formula unit": {"r²SCAN+rVV10": -36.4, "r²SCAN": -36.8, "PBEsol": -37.4, "LDA": -38.4, "HSE06": -36.2, "methods_agree_on_the_sign": "yes"}, "the rock salt phase's energy over the wurtzite phase's, in meV per formula unit": {"r²SCAN+rVV10": -14.7, "r²SCAN": -15.9, "PBEsol": -14.1, "LDA": -13.9, "HSE06": -8.3, "methods_agree_on_the_sign": "yes"}, "the zinc blende phase's energy over the wurtzite phase's, in meV per formula unit": {"r²SCAN+rVV10": 11.0, "r²SCAN": 10.5, "PBEsol": 9.8, "LDA": 10.4, "HSE06": 11.2, "methods_agree_on_the_sign": "yes"}, "the wurtzite phase's gap, in eV": {"r²SCAN+rVV10": -2.94, "r²SCAN": -2.96, "PBEsol": -2.56, "LDA": -2.8, "HSE06": -2.94, "methods_agree_on_the_sign": "yes"}, "the wurtzite phase's last filled and first empty levels, in eV": {"HSE06": [0.48, -2.47]}}, "phases": {"wurtzite": {"search": "PET-MAD relaxed 91 starts, of which 87 kept this phase, and r²SCAN+rVV10 refined 15.", "r²SCAN+rVV10": {"a_A": 3.148, "c_A": 4.995, "c_over_a": 1.587, "mean_u": 0.388, "least_and_most_buckling_of_a_column_A": [0.1, 0.66], "volume_per_cation_site_A3": 21.43, "by_element": {"Al": {"coordination": 3.9, "bond_A": 1.89, "bader_charge_e": 2.49}, "Ca": {"coordination": 3.6, "bond_A": 2.246, "bader_charge_e": 1.42}, "N": {"coordination": 3.8, "bond_A": 1.894, "bader_charge_e": -2.48}}}, "r²SCAN": {"a_A": 3.152, "c_A": 5.005}, "PBEsol": {"a_A": 3.156, "c_A": 5.002}, "LDA": {"a_A": 3.131, "c_A": 4.958}, "gap_eV": {"r²SCAN+rVV10": 1.95, "r²SCAN": 1.94, "PBEsol": 1.55, "LDA": 1.62, "HSE06": 2.69}, "lowest_sites_found": [{"what": "anion vacancy", "bonded_sites": ["Al", "Al", "Al", "Ca"], "nearest_dopant_A": 1.9}]}, "layered hexagonal (held flat)": {"r²SCAN+rVV10": {"a_A": 3.334, "c_A": 4.187, "c_over_a": 1.256, "mean_u": 0.5, "least_and_most_buckling_of_a_column_A": [0.0, 0.0], "volume_per_cation_site_A3": 20.15, "by_element": {"Al": {"coordination": 4.5, "bond_A": 1.947, "bader_charge_e": 2.52}, "Ca": {"coordination": 4.6, "bond_A": 2.219, "bader_charge_e": 1.38}, "N": {"coordination": 4.5, "bond_A": 1.953, "bader_charge_e": -2.5}}}, "r²SCAN": {"a_A": 3.338, "c_A": 4.193}, "PBEsol": {"a_A": 3.345, "c_A": 4.191}, "LDA": {"a_A": 3.319, "c_A": 4.151}, "gap_eV": {"r²SCAN+rVV10": 1.6, "r²SCAN": 1.65, "PBEsol": 1.17, "LDA": 1.2, "HSE06": 2.29}, "last_filled_and_first_empty_levels'_shifts_from_the_wurtzite_phase_eV": {"HSE06": [0.73, 0.33]}}, "rock salt": {"search": "PET-MAD relaxed 91 starts, of which 91 kept this phase, and r²SCAN+rVV10 refined 9.", "r²SCAN+rVV10": {"a_A": 4.101, "volume_per_cation_site_A3": 17.24, "by_element": {"Al": {"coordination": 5.7, "bond_A": 2.025, "bader_charge_e": 2.53}, "Ca": {"coordination": 6.0, "bond_A": 2.233, "bader_charge_e": 1.37}, "N": {"coordination": 5.7, "bond_A": 2.031, "bader_charge_e": -2.51}}}, "r²SCAN": {"a_A": 4.106}, "PBEsol": {"a_A": 4.109}, "LDA": {"a_A": 4.074}, "gap_eV": {"r²SCAN+rVV10": 1.71, "r²SCAN": 1.78, "PBEsol": 1.19, "LDA": 1.23, "HSE06": 2.31}, "last_filled_and_first_empty_levels'_shifts_from_the_wurtzite_phase_eV": {"HSE06": [0.39, 0.02]}, "lowest_sites_found": [{"what": "anion vacancy", "bonded_sites": ["Al", "Al", "Al", "Al", "Al", "Al"], "nearest_dopant_A": 4.6}]}, "zinc blende": {"search": "PET-MAD relaxed 91 starts, of which 91 kept this phase, and r²SCAN+rVV10 refined 2.", "r²SCAN+rVV10": {"a_A": 4.415, "volume_per_cation_site_A3": 21.51, "by_element": {"Al": {"coordination": 3.9, "bond_A": 1.892, "bader_charge_e": 2.48}, "Ca": {"coordination": 3.3, "bond_A": 2.196, "bader_charge_e": 1.39}, "N": {"coordination": 3.8, "bond_A": 1.896, "bader_charge_e": -2.47}}}, "r²SCAN": {"a_A": 4.421}, "PBEsol": {"a_A": 4.425}, "LDA": {"a_A": 4.389}, "gap_eV": {"r²SCAN+rVV10": 0.88, "r²SCAN": 0.93, "PBEsol": 0.62, "LDA": 0.61, "HSE06": 1.59}, "last_filled_and_first_empty_levels'_shifts_from_the_wurtzite_phase_eV": {"HSE06": [0.23, -0.86]}, "lowest_sites_found": [{"what": "anion vacancy", "bonded_sites": ["Al", "Al", "Ca", "Ca"], "nearest_dopant_A": 1.9}]}}, "r²SCAN+rVV10_structure_of_the_wurtzite_phase": {"cell_A": [[9.443, 0.0, 0.0], [0.0, 10.904, 0.0], [0.0, 0.0, 9.989]], "fractional_positions": {"Al": "0.9986 0.0011 0.0018; 0.1644 0.2518 0.0004; 0.0015 0.1661 0.2517; 0.1637 0.4168 0.2519; 0.9982 0.9946 0.4981; 0.1644 0.2532 0.4993; 0.0043 0.1625 0.7489; 0.1727 0.4183 0.7497; 0.0027 0.5026 0.0039; 0.1648 0.7486 0.0036; 0.9991 0.6677 0.2505; 0.1606 0.9127 0.2473; 0.9949 0.4965 0.5009; 0.1602 0.7458 0.4981; 0.0020 0.6670 0.7539; 0.1639 0.9161 0.7558; 0.3302 0.0016 0.0005; 0.4992 0.2512 0.0017; 0.3282 0.1709 0.2479; 0.4909 0.4092 0.2460; 0.4963 0.2464 0.4991; 0.3321 0.1669 0.7546; 0.3330 0.5000 0.0025; 0.4903 0.7508 0.9942; 0.3279 0.6681 0.2486; 0.4955 0.9158 0.2419; 0.3265 0.5002 0.4976; 0.4969 0.7415 0.5132; 0.3226 0.6683 0.7512; 0.4936 0.9238 0.7582; 0.6662 0.9997 0.0017; 0.8302 0.2438 0.0034; 0.6641 0.1625 0.2505; 0.8408 0.4075 0.2477; 0.6692 0.9900 0.4965; 0.8310 0.2424 0.4991; 0.6616 0.1602 0.7496; 0.8744 0.3940 0.7699; 0.6648 0.5018 0.0174; 0.8387 0.7534 0.9980; 0.8398 0.9203 0.2486; 0.6689 0.4913 0.4345; 0.8383 0.7472 0.5136; 0.6674 0.7011 0.7496; 0.8363 0.9237 0.7525", "Ca": "0.3379 0.9956 0.4913; 0.5303 0.4325 0.7316; 0.6613 0.6971 0.2716", "N": "0.0008 0.0053 0.1897; 0.1611 0.2534 0.1892; 0.9989 0.1634 0.4433; 0.1592 0.4188 0.4415; 0.0005 0.0008 0.6905; 0.1643 0.2525 0.6923; 0.9982 0.1680 0.9389; 0.1647 0.4177 0.9405; 0.9980 0.4996 0.1918; 0.1632 0.7457 0.1913; 0.9927 0.6595 0.4434; 0.1419 0.9010 0.4313; 0.9962 0.4999 0.6930; 0.1612 0.7523 0.6904; 0.0004 0.6646 0.9408; 0.1621 0.9149 0.9475; 0.3279 0.0032 0.1965; 0.4996 0.2449 0.1914; 0.3283 0.1906 0.4310; 0.4972 0.4148 0.4457; 0.3269 0.0006 0.7169; 0.4989 0.2338 0.6864; 0.3310 0.1705 0.9463; 0.5032 0.4196 0.9628; 0.3287 0.4993 0.1949; 0.4709 0.7592 0.1741; 0.3326 0.6659 0.4410; 0.5306 0.8873 0.4255; 0.3187 0.5100 0.6840; 0.4899 0.7561 0.7018; 0.3268 0.6641 0.9386; 0.5003 0.9191 0.9453; 0.6678 0.9980 0.1904; 0.8329 0.2443 0.1915; 0.6645 0.1600 0.4413; 0.8365 0.4062 0.4402; 0.6656 0.9945 0.6902; 0.8304 0.2474 0.6923; 0.6649 0.1657 0.9406; 0.8307 0.4159 0.9472; 0.6679 0.4890 0.2163; 0.8559 0.7629 0.1805; 0.6689 0.6461 0.5076; 0.8338 0.9095 0.4416; 0.8420 0.7578 0.7012; 0.6664 0.6642 0.9366; 0.8325 0.9202 0.9401"}}, "run_times": ["one phase's search with PET-MAD, and its r²SCAN+rVV10 relaxations in our DFT code, 6 runs (95 atoms): 166 to 944 s each on 8 vCPUs (AMD EPYC 9755, Intel Xeon).", "one route's r²SCAN+rVV10 relaxations and elastic bands in our DFT code, with starts and steps from PET-MAD (95 atoms): 537 s on 8 vCPUs (AMD EPYC 9755).", "r²SCAN+rVV10 single points in our DFT code, with a search for lower electronic states and Bader charges (95 atoms): 433 s on 8 vCPUs (AMD EPYC 9755).", "the phases, bands and saddle relaxed again in r²SCAN, in our DFT code, with steps from PET-MAD (95 atoms): 407 s on 8 vCPUs (AMD EPYC 9755).", "r²SCAN single points in our DFT code, with a search for lower electronic states (95 atoms): 123 s on 8 vCPUs (AMD EPYC 9755).", "the phases, bands and saddle relaxed again in PBEsol, in our DFT code, with steps from PET-MAD (95 atoms): 358 s on 8 vCPUs (AMD EPYC 9755).", "PBEsol single points in our DFT code, with a search for lower electronic states (95 atoms): 120 s on 8 vCPUs (AMD EPYC 9755).", "the phases, bands and saddle relaxed again in LDA, in our DFT code, with steps from PET-MAD (95 atoms): 390 s on 8 vCPUs (AMD EPYC 9755).", "LDA single points in our DFT code, with a search for lower electronic states (95 atoms): 134 s on 8 vCPUs (AMD EPYC 9755).", "HSE06 single points in our DFT code, with a search for lower electronic states (95 atoms): 49 s on one H100."]}